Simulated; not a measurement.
{"formula": "Mg2TeSe", "space_group": "P3m1", "property": "point defect", "of": {"defect": "Te vacancy"}, "method": {"name": "r²SCAN+rVV10 supercell at one k-point, searched from several starting structures in PBEsol, corrected for its size, and set against HSE06's band edges", "program": "VASP 6.6.1, with our DFT code for the band edges and the permittivity, and pydefect 0.10.1 for the correction", "known_error": "Seven anion vacancies' levels were 0.6 eV from measured ones on average; formation energies were 0.5 eV off for Schottky and Frenkel pairs, nearly all in halides, and a like calculation of neutral oxygen vacancies was 0.8 eV off."}, "notes": ["Charges from +2 to 0 were calculated, in a supercell of 48 atoms whose images lie 11.3 Å apart. There, at one mean-value k-point, away from Γ, VASP relaxed seven defect structures with PBEsol, and then, with r²SCAN+rVV10, the best at each charge that the defect held. A relaxation stops, often at its first step in the second functional, once it is predicted to gain under 4 meV more in the first or 8 meV in the second, and that gain is counted. One that runs out of steps may have up to 50 meV left. The size correction (after Kumagai and Oba) uses a static permittivity of 7.0 to 7.5 by axis.", "The remaining notes are on the crystal's structure and ground state.", "The gap in r²SCAN+rVV10 is typically 20 to 30% too narrow, by our tests.", "With spin–orbit coupling a gap in r²SCAN+rVV10 is usually too narrow, so it needn't be nearer the real one than the gap without."], "caution": "Some of these results are doubtful; see the notes after them.", "structure": {"cell": {"a": 4.38, "c": 7.116}, "sites": [["Mg", "1a", 0, 0, 0], ["Mg", "1b", "1/3", "2/3", 0.4598], ["Te", "1a", 0, 0, 0.6073], ["Se", "1b", "1/3", "2/3", 0.0989]], "relaxed_in": "r²SCAN+rVV10", "starting_structure": "a calculated one from the Alexandria database"}, "values": {"host_band_gap_eV": 2.67, "stable_charges": [2, 1, 0], "further_charges_may_be_stable": true, "transition_levels": [{"charges": "+2/+1", "above_valence_band_eV": 1.22, "below_conduction_band_eV": 1.45}, {"charges": "+1/0", "above_valence_band_eV": 1.29, "below_conduction_band_eV": 1.38}], "formation_energy_with_fermi_level_at_valence_band_top_eV": {"+2": -1.14, "+1": 0.08, "0": 1.36}, "formation_energy_with_fermi_level_in_mid_gap_eV": 1.36, "growth_for_these_energies": {"favours_the_defect": "most", "chemical_potentials_from_elements_at_0_K_eV": {"Te": -2.06}, "in_equilibrium_with": ["the phases into which the crystal would decompose, in its place", "elemental Mg", "solid MgTe from the Materials Project"]}, "opposite_growth": {"chemical_potentials_from_elements_at_0_K_eV": {"Te": -0.09}, "in_equilibrium_with": ["the phases into which the crystal would decompose, in its place", "solid MgTe from the Materials Project", "solid MgTe₂ from the Materials Project"], "adds_to_formation_energy_eV": 1.97}, "unpaired_electrons": {"+2": 0, "+1": 1, "0": 0}, "capture_of_a_carrier": {"charge_before": 1, "captures": "electron", "zero_phonon_line_eV": 1.38, "relaxation_energy_eV": 0.86, "mean_phonon_energy_meV": 23, "huang_rhys_factor": 37.2, "classical_barrier_to_nonradiative_capture_eV": 0.08, "emission_peak_if_radiative_eV": 0.52, "emission_width_at_300_K_eV": 0.51}}, "ground_state": {"method": "r²SCAN+rVV10", "program": "our DFT code", "energy_above_hull_meV_per_atom": 35, "magnetic_order": "none"}, "notes_on_the_results": {"notes": ["Aligned by the mean electrostatic potential, HSE06's valence-band top lies 0.28 eV below r²SCAN+rVV10's, and its conduction-band bottom 0.02 eV above r²SCAN+rVV10's, whose gap is 2.36 eV with the supercell's settings. These values leave out spin–orbit coupling, which narrows the ground state's gap by 0.26 eV. Unless it is said below, a deep level stays put while those edges move, so its depth changes by that edge's shift.", "At a charge of +2, one Mg atom nearby moves 1.1 Å away from the site, and then has 3 Se at 2.58 Å and 1 Te at 3.08 Å. At a charge of +1, with one unpaired electron and 67% of the atoms' spin on three Mg, three Se and one Te, one Mg atom nearby moves 1.1 Å away from the site, and then has 3 Se at 2.58 Å and 1 Te at 3.05 Å. At a charge of 0, one Mg atom nearby moves 1.1 Å away from the site, and then has 3 Se at 2.58 Å and 1 Te at 3.06 Å, while 3 other Mg atoms move 0.6 Å towards the site.", "These energies put the crystal 35 meV per atom above its competing phases of other formulas, so it is taken as level with them, which narrows the chemical potentials' range or fixes them.", "At a charge of +1 the defect can capture an electron from the conduction-band bottom, which frees 1.38 eV. The atoms then move, by 3.9 amu^½ Å in mass-weighted distance, and give 0.86 eV to phonons, so the emission peaks at 0.52 eV. Of that relaxation, 0.13 eV is the correction for the cell's size, mostly for the ions' polarisation beyond it. The motion and its forces are only those within the cell. By the forces that set off that motion, the phonons' mean energy is 23 meV, and so the Huang–Rhys factor is 37. That makes the band 0.33 eV wide at half its height in the cold, and 0.51 eV at 300 K. The two states' parabolas cross 0.08 eV up, which is the classical barrier to capture without light. Any error in HSE06's gap passes into these energies. Stiff modes rule the phonons' mean energy, so the Huang–Rhys factor is a lower bound. In our tests in GaN, this method's emission peaks were 0.15 to 0.9 eV too low.", "No run was made at a negative charge, since the search stops where PBEsol shows no level of the defect's own for more electrons, so such a state isn't ruled out.", "With the Fermi level less than 0.57 eV above the valence-band top its energy is below zero, so it would form until it had pushed the Fermi level back.", "The charge +1 is stable by only 0.03 eV, which is within this method's error, so it may not be stable at all. Only the nearest neighbours are listed, so longer bonds may be left out. HSE06 often makes so wide a gap too narrow, by a few tenths of an eV or, in the widest, by over 2 eV, so levels may lie further from one edge or both than is given, and one just inside the true gap may be missed. The edges' error also passes into the formation energies of charged states, and of those with a shallow or localised carrier.", "The remaining notes are on the crystal's structure and ground state.", "Another structure of this formula, one from Alexandria in space group I-42d, lies 12 meV per atom below the crystal."]}, "run_times": {"this_property": ["Our DFT code, r²SCAN single point, 2 runs (4 atoms): 6 s (108 k-points) and 11 s (450 k-points) on 4 vCPUs (AMD EPYC).", "Our DFT code, r²SCAN single point with band energies, 2 runs (4 atoms, 108 k-points): 6 s (bands at 7 k-points) and 11 s (bands at 68 k-points) on 4 vCPUs (AMD EPYC).", "Our DFT code, HSE06 single point (4 atoms, 108 k-points): 12 s on 16 vCPUs (AMD EPYC).", "Our DFT code, r²SCAN single point with band energies (4 atoms, 196 k-points, bands at 4 k-points): 8 s on 4 vCPUs (Intel Xeon).", "Our DFT code, r²SCAN DFPT Γ-point phonons, permittivity and Born charges with their ground state (4 atoms, 144 k-points, further k-points of its own for the field's response): 42 s on 4 vCPUs (AMD EPYC).", "pydefect, finite-size charge corrections, 7 runs: 2 s each on 4 vCPUs (AMD EPYC), summing to 14 s.", "Its runs, timed or not, include those on the perfect crystal, and any on an element, but not those behind its hull of competing phases."]}}